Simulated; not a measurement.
{"formula": "Sr2AgIn8", "space_group": "P4/mmm", "property": "electric field gradients and quadrupole couplings", "method": {"name": "r²SCAN", "program": "dft", "known_error": "In our tests on 74 crystals, 83 quadrupole couplings of various elements lay typically 10% from the measured ones, and within 25% four times in five, though small ones can be far off."}, "notes": ["The gradients are for atoms at rest. Vzz is the tensor's principal value of largest size. A coupling is the size of eQVzz/h, for the isotope's tabulated quadrupole moment Q (Stone, IAEA, INDC(NDS)-0833, 2021). A site's number counts its element's sites in the structure's order.", "Spin–orbit coupling is left out, which can move the gradients at and beside In. In our tests it moved some heavy elements' by next to nothing, and Bi's in Bi₂Se₃ by over half."], "caution": "Some of these results are doubtful; see the notes after them.", "structure": {"cell": {"a": 4.88, "c": 12.456}, "sites": [["Sr", "2g", 0, 0, 0.3102], ["Ag", "1a", 0, 0, 0], ["In", "2e", 0, 0.5, 0.5], ["In", "2h", 0.5, 0.5, 0.2993], ["In", "4i", 0, 0.5, 0.1248]], "relaxed_in": "r²SCAN", "starting_structure": "a calculated one from the Alexandria database"}, "values": {"sites": {"Sr": {"Vzz_1e21_V_per_m2": 0.37, "asymmetry": 0.0, "isotope": "87Sr", "quadrupole_coupling_size_MHz": 2.7, "highest_NQR_line_MHz": 0.45}, "Ag": {"Vzz_1e21_V_per_m2": null}, "In1": {"Vzz_1e21_V_per_m2": 7.88, "asymmetry": 0.78, "Vzz_axis": "at right angles to c", "isotope": "115In", "quadrupole_coupling_size_MHz": 147, "highest_NQR_line_MHz": 23.3}, "In2": {"Vzz_1e21_V_per_m2": 6.74, "asymmetry": 0.0, "Vzz_axis": "along c", "isotope": "115In", "quadrupole_coupling_size_MHz": 126, "highest_NQR_line_MHz": 21.0}, "In3": {"Vzz_1e21_V_per_m2": 10.1, "asymmetry": 0.01, "Vzz_axis": "at right angles to c", "isotope": "115In", "quadrupole_coupling_size_MHz": 188, "highest_NQR_line_MHz": 31.4}}}, "ground_state": {"method": "r²SCAN", "program": "dft", "energy_above_hull_meV_per_atom": 72, "magnetic_order": "none"}, "notes_on_the_results": {"notes": ["In 10²¹ V/m², Vzz comes out as −0.47 (asymmetry 0.00) at Ag. That isn't given as a value, since it changes much with the k-points.", "At In2, a coarser mesh of k-points changes the gradient by 8%.", "By Löwdin's projections, In1's p orbital along the axis of Vzz holds 0.50 electrons, and the two across it 0.64 each on average; In2's p orbital along the axis of Vzz holds 0.57 electrons, and the two across it 0.67 each on average; In3's p orbital along the axis of Vzz holds 0.53 electrons, and the two across it 0.71 each on average. These counts move charge from anions to cations, so they compare only between sites with like neighbours, and to about 0.03 electron. In our tests an imbalance of under 0.2 electron followed the gradient poorly.", "At Sr, a coarser mesh of k-points may change the gradient by up to a quarter, or by 0.04 × 10²¹ V/m² where it is small."]}, "run_times": {"this_property": ["r²SCAN single point with electric field gradients (11 atoms, 648 k-points): 9 s on 16 vCPUs (AMD EPYC).", "r²SCAN single point with electric field gradients (11 atoms, 294 k-points): 18 s on 4 vCPUs (AMD EPYC).", "r²SCAN single point (11 atoms, 294 k-points): 29 s on 4 vCPUs (AMD EPYC).", "Together these used 5.5 vCPU-minutes."]}}